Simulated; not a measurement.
{"formula": "Sm2Fe17H3", "space_group": "R-3m", "property": "magnetic ground state among collinear orders", "method": {"name": "r²SCAN", "program": "our DFT code", "known_error": "On metals of V to Ni other than oxides and halides in our tests, it told rightly whether a magnet has a net moment or is an antiferromagnet in 82 of 96, made strong magnets' net moments 14% too large on average, and gave moments to 13 of 22 that have no magnetic order. Its competing phases and elements may have used any of our builds. Put on one zero, their energies agreed within 0.13 meV per atom in nine of ten, but about one magnetic run in fifty ended in another state."}, "notes": ["The moments are spins alone, and a site's is that within a sphere whose radius is about 0.4 of its atom's shortest bond.", "A label such as Fe1 counts that element's sites, in the structure's order.", "Moments that are too large can reverse the polarisation's sign, as they do in iron.", "Sm is calculated as trivalent, with its 4f electrons held in the core, so their moment and levels are left out. Its PAW file is pslibrary's, regenerated with an added f projector that was set by agreement with VASP.", "In our tests r²SCAN made most magnetic metals' net moments too large, a few by over half. A weak moment can be several times too large, and even a large one may not be real.", "r²SCAN puts the magnetic metals Cr, Fe and Co too low in energy beside many of their compounds, so this crystal's energy above the hull may be too high."], "caution": "Some of these results are doubtful; see the notes after them.", "values": {"magnetic_order_without_4f_moments": "ferromagnetic", "kind_of_order_is_decided_in_this_method": true, "net_moment_without_4f_moments_μB_per_formula_unit": 43.04, "magnetisation_without_4f_moments_T": 1.86, "site_moments_without_4f_moments_μB": {"Sm": -0.21, "Fe1": 2.92, "Fe2": 2.72, "Fe3": 2.55, "Fe4": 2.64}, "spin_polarisation_at_fermi_level_percent_without_4f_moments": -43, "list_of_orders": [{"order": "parallel spins", "energy_meV_per_magnetic_atom": 0}, {"order": "spins opposed in none of the Fe1–Fe1 pairs at 2.40 Å, none of the Fe2–Fe3 pairs at 2.45 Å, none of the Fe2–Fe4 pairs at 2.48 Å and all of the Fe1–Fe2 pairs at 2.65 Å", "energy_meV_per_magnetic_atom": 153}, {"order": "spins opposed in all of the Fe1–Fe1 pairs at 2.40 Å, half of the Fe2–Fe3 pairs at 2.45 Å, none of the Fe2–Fe4 pairs at 2.48 Å and none of the Fe1–Fe2 pairs at 2.65 Å", "energy_meV_per_magnetic_atom": 203}]}, "structure": {"cell": {"a": 8.643, "c": 12.499}, "sites": [["Sm", "6c", 0, 0, 0.3395], ["Fe", "6c", 0, 0, 0.0958], ["Fe", "9d", 0.5, 0, 0.5], ["Fe", "18f", 0.2859, 0, 0], ["Fe", "18h", 0.1649, 0.8351, 0.1758], ["H", "9e", 0.5, 0, 0]], "relaxed_in": "r²SCAN", "starting_structure": "a calculated one from the Materials Project"}, "ground_state": {"method": "r²SCAN", "program": "our DFT code", "energy_above_hull_meV_per_atom": 126}, "notes_on_the_results": {"notes": ["By their coarse meshes of k-points, the list's energies can be several meV off.", "The polarisation is averaged over about 0.1 eV, and is negative since it favours the minority spin.", "This is the lowest state found from 15 collinear starts. The list's distances and energies, per Fe, are from rougher runs with fewer k-points, on the structure relaxed from parallel spins. With the two compared states relaxed and with the full k-points, the best other state lies 143 meV per Fe higher. The list leaves out further states, from +204 up."]}}